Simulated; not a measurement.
{"formula": "HfTiSnC", "space_group": "P-3m1", "property": "plasma frequency and Fermi velocity", "method": {"name": "r²SCAN", "program": "The DFT code and BoltzTraP2 26.3.1", "known_error": "In our tests on 28 metals, its plasma frequencies missed the measured ones by 13% in the median and were mostly too high, most of all in the magnets Fe and FeSn, at 1.7 and 2.6 times the measured."}, "notes": ["BoltzTraP2 interpolated the bands from 1286 irreducible k-points. The sums over the Fermi surface are at 300 K, without spin–orbit coupling. The plasma frequency is Drude's, unscreened. All electrons are taken to have one mean free path λ, which isn't calculated. Correlations that make electrons heavier are left out."], "values": {"plasma_frequency_eV": 4.47, "rms_fermi_velocity_1e5_m_per_s": 4.88, "resistivity_times_mean_free_path_1e-16_ohm_m2": 14.5, "lowest_plasma_frequency_eV": 2.77, "highest_plasma_frequency_eV": 5.11, "resistivity_times_mean_free_path_along_best_axis_1e-16_ohm_m2": 11.3, "resistivity_times_mean_free_path_along_worst_axis_1e-16_ohm_m2": 32.7}, "structure": {"cell": {"a": 3.249, "c": 14.115}, "sites": [["Hf", "2d", "1/3", "2/3", 0.0888], ["Ti", "2d", "1/3", "2/3", 0.423], ["Sn", "2d", "1/3", "2/3", 0.7392], ["C", "1a", 0, 0, 0], ["C", "1b", 0, 0, 0.5]], "relaxed_in": "r²SCAN", "starting_structure": "a calculated one from the Open Quantum Materials Database"}, "ground_state": {"method": "r²SCAN", "program": "dft", "energy_above_hull_meV_per_atom": 20, "magnetic_order": "none"}, "notes_on_the_results": {"notes": ["The plasma frequency is 5.11 eV in the ab plane and 2.77 along c, with a root mean square of 4.47. On their own k-mesh, these sums have 0.52 states per eV and atom at the Fermi level.", "The resistivity times λ is 11.3 × 10⁻¹⁶ Ω m² in the ab plane and 32.7 along c, with a harmonic mean of 14.5."]}, "run_times": {"this_property": ["r²SCAN single point with band energies (8 atoms, 432 k-points, bands at 88 k-points): 25 s on 4 vCPUs (Intel Xeon).", "r²SCAN single point with band energies, 6 runs (8 atoms, 432 k-points): from 13 s (bands at 320 k-points) to 26 s (bands at 1,286 k-points) on 16 vCPUs (Intel Xeon), summing to 1.8 min.", "BoltzTraP2, band interpolation and Boltzmann transport, 4 runs (8 atoms, 7 bands): from 8 s (88 irreducible k-points) to 21 s (1,286 irreducible k-points) on 4 vCPUs (AMD EPYC), summing to 46 s.", "Together these used 34 vCPU-minutes."]}}